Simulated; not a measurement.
{"formula": "Sc2WO6", "space_group": "P4_2/mnm", "property": "point defect", "of": {"defect": "W vacancy"}, "method": {"name": "r²SCAN supercell at one k-point, searched from several starting structures in PBEsol, relaxed in VASP, given its energies by single points in our DFT code, corrected for its size, and set against HSE06's band edges", "program": "VASP 6.6.1 for the supercells' structures, with our DFT code for their energies, our DFT code for the band edges and the permittivity, and pydefect 0.10.1 for the correction", "known_error": "This sort of defect wasn't checked systematically, but donors' levels deeper than 0.1 eV were 0.4 eV from measured ones on average, and anion vacancies' 0.6 eV; formation energies were 0.5 eV off for Schottky and Frenkel pairs, nearly all in halides, and a like calculation of neutral oxygen vacancies was 0.8 eV off. All those tests but the oxygen vacancies' had VASP's energies for the supercells, and not our DFT code's. The cells weren't relaxed again in our DFT code, which would usually change the energies only slightly."}, "notes": ["The remaining notes are on the crystal's structure and ground state.", "The gap in r²SCAN is typically 20 to 30% too narrow, by our tests.", "With spin–orbit coupling a gap in r²SCAN is usually too narrow, so it needn't be nearer the real one than the gap without."], "caution": "Some of these results are doubtful; see the notes after them.", "structure": {"cell": {"a": 4.755, "c": 9.333}, "sites": [["Sc", "4e", 0, 0, 0.3336], ["W", "2a", 0, 0, 0], ["O", "4f", 0.2875, 0.2875, 0], ["O", "8j", 0.3102, 0.3102, 0.347]], "relaxed_in": "r²SCAN", "starting_structure": "a calculated one from the Alexandria database"}, "values": {"host_band_gap_eV": 3.93, "stable_charges": null, "transition_levels": [{"charges": "+2/+1", "above_valence_band_eV": null, "below_conduction_band_eV": null}, {"charges": "+1/0", "above_valence_band_eV": null, "below_conduction_band_eV": null}, {"charges": "0/-1", "above_valence_band_eV": null, "below_conduction_band_eV": null}, {"charges": "-1/-2", "above_valence_band_eV": 1.53, "below_conduction_band_eV": 2.4}, {"charges": "-2/-4", "above_valence_band_eV": null, "below_conduction_band_eV": null}, {"charges": "-4/-6", "above_valence_band_eV": null, "below_conduction_band_eV": null}], "formation_energy_with_fermi_level_at_valence_band_top_eV": {"+2": null, "+1": 8.49, "0": null, "-1": 11.37, "-2": null, "-3": null, "-4": null, "-6": null}, "formation_energy_with_fermi_level_in_mid_gap_eV": null, "growth_for_these_energies": {"favours_the_defect": "most", "chemical_potentials_from_elements_at_0_K_eV": {"W": -6.07}, "in_equilibrium_with": ["O₂ gas at 1000 K and 1 bar", "solid Sc₆WO₁₂ from Alexandria"]}, "opposite_growth": {"chemical_potentials_from_elements_at_0_K_eV": {"W": -0.68}, "in_equilibrium_with": ["solid Sc₆WO₁₂ from Alexandria", "solid W₁₇O₄₇ from the Materials Project"], "adds_to_formation_energy_eV": 5.39}, "unpaired_electrons": {"+2": 0, "+1": 1, "0": 0, "-1": 1, "-2": null, "-4": null, "-6": null}}, "ground_state": {"method": "r²SCAN", "program": "our DFT code", "energy_above_hull_meV_per_atom": 9, "magnetic_order": "none"}, "notes_on_the_results": {"notes": ["Charges from +4 to −6 were calculated, in a supercell of 72 atoms whose images lie 9.5 Å apart. There, at one mean-value k-point, away from Γ, VASP relaxed 92 defect structures with PBEsol, and then, with r²SCAN, the best at each charge that the defect held. A relaxation stops, often at its first step in the second functional, once it is predicted to gain under 4 meV more in the first or 8 meV in the second, and that gain is counted. One that runs out of steps may have up to 50 meV left. The size correction (after Kumagai and Oba) uses a static permittivity of 34.", "Aligned by the mean electrostatic potential, HSE06's valence-band top lies 0.66 eV below r²SCAN's, and its conduction-band bottom 0.45 eV above r²SCAN's, whose gap is 2.81 eV with the supercell's settings. These values leave out spin–orbit coupling, which narrows the ground state's gap by 0.10 eV. Unless it is said below, a deep level stays put while those edges move, so its depth changes by that edge's shift.", "The formation energies and levels are from single points in our DFT code with r²SCAN, at the same k-point, on the structures that VASP relaxed: the perfect cell's and the defect's at charges of +4, +3, +2, +1, 0, −1, −2, −3, −4, −5 and −6, and also as the trapped hole distorts it. The elements' energies are our DFT code's too, as the chemical potentials are. The structures, the spins, the orbitals that decide which states count and the relaxation that follows a capture are VASP's. So are r²SCAN's own gap and band edges above.", "At a charge of −6, its 6 nearest O (at first 1.92 Å away) move about 0.25 Å outwards. At a charge of −4, one Sc atom nearby moves 1.4 Å towards the site, and then has 6 O at 2.02 to 2.38 Å, and two O have formed a bond of 1.45 Å. At a charge of −2, one O atom nearby moves 2.6 Å, into the empty site, and then has 1 O at 1.48 Å, while one other O atom moves 1.5 Å towards the site, and 3 atoms have between them formed 2 O–O bonds of 1.45 to 1.48 Å. At a charge of −1, with one unpaired electron and 65% of the atoms' spin on two O, one O atom nearby moves 2.6 Å, into the empty site, and then has 1 O at 1.40 Å, while one other O atom moves 1.6 Å towards the site, and 3 atoms have between them formed 2 O–O bonds of 1.36 to 1.40 Å. At a charge of +1, with one unpaired electron and 91% of the atoms' spin on three O, one O atom nearby moves 1.8 Å, into the empty site, and then has 2 O at 1.34 to 1.37 Å, and 5 atoms have between them formed 3 O–O bonds of 1.34 to 1.46 Å.", "At a charge of +2 it or the atoms near it can rearrange, but the best such structure that was found misses being stable by 0.24 eV where it comes nearest: one O atom nearby moves 1.7 Å, and then has 2 O at 1.36 Å, while one other O atom moves 1.2 Å towards the site, and 5 atoms have between them formed 3 O–O bonds of 1.33 to 1.37 Å.", "At a charge of −4 or above, the vacancy's holes can bond the anions around it in many ways. So further starting structures brought those anions together, or moved one towards the empty site. The most promising new structures, if any, were also relaxed in r²SCAN, and count where it finds them clearly lower. A still lower one isn't ruled out. At a charge of −6 the correction for the cell's size is 3.9 eV. It takes the charge as a point, and hasn't been tested here at so high a charge, so what rests on that state is less sure than usual.", "At a charge of +3, but for the move of the valence-band top to HSE06's, holes are bound hardly more deeply than in the perfect crystal, if at all, and may lie on the host. So that charge isn't counted. The closed shell at a charge of +2 came out unstable beside a stable open one, from whose structure it wasn't started. So a lower form or spin of it may have been missed, and its energy and levels aren't settled. The closed shell at a charge of 0 came out unstable beside a stable open one, from whose structure it wasn't started. So a lower form or spin of it may have been missed, and its energy and levels aren't settled. With the Fermi level at the conduction-band bottom, Sc on W's site and a distant vacancy of Sc together may cost less, so there this vacancy may turn into such a pair. Whether a charge more positive than +2 is stable isn't known, since that turns on an energy that this method can't give.", "These numbers aren't settled, and are only for information. With the Fermi level at the valence-band top, the formation energy came out at 5.67 eV at a charge of +4, 6.25 eV at +3, 7.61 eV at +2 and 10.16 eV at 0.", "O₂ is taken as no richer than at 1000 K and 1 bar, and all else is at 0 K. With the Fermi level near enough to the conduction-band bottom its energy is below zero, so it would form until it had pushed the Fermi level back.", "The size correction reaches 3.9 eV, so the energy at a charge of −4 and −6 is less sure. Its structure at a charge of 0 isn't described here, and may differ by bonds that are broken or made. Only the nearest neighbours are listed, so longer bonds may be left out. In such a compound of W, HSE06's gap may be too wide as well as too narrow, and the levels' depths err with it. The edges' error also passes into the formation energies of charged states, and of those with a shallow or localised carrier.", "Separate calculations, on this crystal or similar ones, suggest that, at a charge of −2, −3, −4, −5 or −6, the vacancy may have a lower structure than this search found. So the values that this is estimated to change most aren't given, and others may be off by some tenths of an eV. The other values and notes are for the structures that were found, which may persist behind a barrier that wasn't calculated.", "The remaining notes are on the crystal's structure and ground state.", "The crystal lies 9 meV per atom above another structure of this formula, one built by analogy with a form of Sc₂TeO₆, in space group P321."]}, "run_times": {"this_property": ["Our DFT code, r²SCAN single point, 14 runs: from 6 s (18 atoms, 75 k-points) to 80 s (71 atoms, 1 k-point, spin-polarised, charged cell) on 4 vCPUs, summing to 10 min.", "Our DFT code, HSE06 single point with band energies (18 atoms, 75 k-points, bands at 3 k-points): 92 s on 16 vCPUs (AMD EPYC).", "Our DFT code, r²SCAN single point with band energies (18 atoms, 108 k-points, bands at 4 k-points): 9 s on 4 vCPUs (AMD EPYC).", "Our DFT code, r²SCAN DFPT Γ-point phonons, permittivity and Born charges with their ground state (18 atoms, 64 k-points, further k-points of its own for the field's response): 36 s on 16 vCPUs (AMD EPYC).", "pydefect, finite-size charge corrections, 103 runs: 2 to 5 s each on 4 vCPUs, summing to 4.6 min.", "Our DFT code, r²SCAN single point with band energies (18 atoms, 108 k-points, bands at 14 k-points): 34 s on 4 vCPUs (Intel Xeon).", "Its runs, timed or not, include those on the perfect crystal, and any on an element, but not those behind its hull of competing phases."]}}